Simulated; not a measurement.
{"series": "Ni(PF3)4* → Ni(PF3)3* + PF3*, on the clean faces of conductors", "what_changes": "the face", "about": "These values are gathered from the members' own records, and the series may have further members that aren't given here. A pair of members is compared in the methods that have both. The methods disagree on it if two put it in opposite orders, each by more than any stated margin, and it's otherwise too close to tell if one is within that margin. Signs are counted likewise. A percentage is null where the mean size is within the margin. Agreement between methods doesn't show that they're right.", "quantities": [{"quantity": "the reaction's energy, in eV", "methods_and_checks": ["Plane-wave PAW DFT. rev-vdW-DF2 made the structures and vibrations, from starts that learned potentials proposed, and r²SCAN+rVV10, optB88-vdW and RPBE are single points on those structures. optB88-vdW is close kin to rev-vdW-DF2, so their agreement shows little, and RPBE has no dispersion, so it binds large fragments too weakly. A star marks what is adsorbed. Each fragment is alone in its cell on a clean face, where a film that grows is crowded and rough. Energies are electronic, with no zero-point energy unless they say so. Against 9 binding energies of H, O and small molecules on Ru, Rh and Ir, derived from measurements, the mean absolute error was 0.33 eV (29% of the mean size) in rev-vdW-DF2, 0.49 (43%) in r²SCAN+rVV10, 0.33 (29%) in optB88-vdW and 0.29 (25%) in RPBE. In rev-vdW-DF2, all of them were too strong. RPBE's error is mostly that of NH₃ and two alkanes, which it binds too weakly or not at all. In rev-vdW-DF2, 7 differences between them of over 0.2 eV (0.61 on average) were 25% off, and 100% had the right sign. So rev-vdW-DF2 missed our pass mark (0.2 eV and 25%, with differences under 50% off and 85% right in sign). Trends between faces are barely tested. No measured case had a halogen, a precursor or a large ligand, or was on Mo or a compound. In all 26 whole reactions that were checked against tabulated enthalpies (of metal halides, carbonyls and RuO₄), all four methods put the way from the gaseous precursor to the film too far uphill, by a mean 1.6 to 1.9 eV a molecule (47% to 57% of the mean size). Their spread doesn't show this error, and how it's shared among the steps is unknown."], "members": [{"member": "NiAl(100)", "note": "Ni(PF3)4* is taken as it lands from the gas, with no full bond from its Ni to the slab. A form with one may be much lower, and may be the one in which it lands on another face.", "rev-vdW-DF2": -3.14, "r²SCAN+rVV10": -3.39, "optB88-vdW": -3.19, "RPBE": -1.95}, {"member": "NiAl(110)", "note": "Ni(PF3)4* is taken as it lands from the gas, with no full bond from its Ni to the slab. A form with one may be much lower, and may be the one in which it lands on another face.", "rev-vdW-DF2": -1.19, "r²SCAN+rVV10": -1.48, "optB88-vdW": -1.08, "RPBE": -0.23}, {"member": "NiSi(010)", "note": "Ni(PF3)4* is taken as it lands from the gas, with no full bond from its Ni to the slab. A form with one may be much lower, and may be the one in which it lands on another face. Ni(PF3)4* moves distant atoms of the slab by up to 0.44 Å, so its energy may include a change of the face itself. Ni(PF3)3* moves distant atoms of the slab by up to 0.45 Å, so its energy may include a change of the face itself. ", "rev-vdW-DF2": -1.52, "r²SCAN+rVV10": -1.76, "optB88-vdW": -1.42, "RPBE": -0.76}, {"member": "NiSi(111)", "note": "Ni(PF3)4* is taken as it lands from the gas, with no full bond from its Ni to the slab. A form with one may be much lower, and may be the one in which it lands on another face.", "rev-vdW-DF2": -1.17, "r²SCAN+rVV10": -1.38, "optB88-vdW": -1.05, "RPBE": -0.45}, {"member": "NiSi₂(111)", "note": "Ni(PF3)4* is taken as it lands from the gas, with no full bond from its Ni to the slab. A form with one may be much lower, and may be the one in which it lands on another face.", "rev-vdW-DF2": -0.12, "r²SCAN+rVV10": 0.0, "optB88-vdW": -0.1, "RPBE": 0.61}, {"member": "Ni₂Al₃(10-11)", "note": "Ni(PF3)4* is taken as it lands from the gas, with no full bond from its Ni to the slab. A form with one may be much lower, and may be the one in which it lands on another face. ", "rev-vdW-DF2": -2.36, "r²SCAN+rVV10": -2.32, "optB88-vdW": -2.4, "RPBE": -1.64}]}, {"quantity": "the barrier, as the rise from the reactants to the highest of them, the top and the products, in eV"}]}